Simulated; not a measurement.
{"formula": "YFeAl11", "space_group": "C2/m", "property": "orbital make-up of the electronic states", "method": {"name": "r²SCAN, with Löwdin's projections of the states", "program": "our DFT code", "known_error": "In our tests on 61 crystals, our DFT code and VASP agreed within 0.05 eV on a centre and 1 point on a share nine times in ten, but another choice of orbitals often changes a share by 10 to 60% of itself, and typically moves a centre by 0.1 eV, or by 0.3 for an early metal's d and 0.7 for a metal's p."}, "notes": ["Our DFT code projects the states on free atoms' orbitals, made orthogonal by Löwdin's method, and our own script averages over energy, so counts and shares are approximate.", "A shell's centre is the mean energy of the middle 80% of its filled states, over all its element's atoms, and its marks are the means around their 10% and 90% points. Its count includes its share of the bonds, so a formally empty shell has one too.", "Energies are from the Fermi level, and states are counted down to −12 eV, or −17 for Y 4d and Al 3p. A shell may have gaps between its marks, so its centre is a mean and needn't be a level. Weight in a distant band can pull a mark far out, and the centre too.", "Densities of states are of both spins, and are converged to about 5%, except beside narrow peaks and in dips. Those at the Fermi level are averaged over about 0.1 eV, so beside a steep edge they take in its tail.", "The rest of the states lies in shells that aren't named, such as most elements' outer s, or in no orbital, as between the atoms. Most metals' empty p shells aren't projected on, so their neighbours' counts and shares take in part of that weight.", "The d shell of Y is wide enough to take in part of the neighbours' states, so its weight in the filled states and at the Fermi level can be too high.", "The remaining notes are on the crystal's structure and ground state.", "r²SCAN puts the magnetic metals Cr, Fe and Co too low in energy beside many of their compounds, so one that has been made can seem unstable, most of all where that element is among its competing phases.", "r²SCAN can give a metal moments that are too large, or that the real one lacks, and can choose the wrong order."], "structure": {"cell": {"a": 5.133, "b": 12.556, "c": 7.049, "beta": 110.1}, "sites": [["Y", "2a", 0, 0, 0], ["Fe", "2d", 0, 0.5, 0.5], ["Al", "2c", 0, 0, 0.5], ["Al", "4e", 0.25, 0.25, 0], ["Al", "8j", 0.1065, 0.3925, 0.2284], ["Al", "8j", 0.1909, 0.1727, 0.3604]], "relaxed_in": "r²SCAN", "starting_structure": "a calculated one from the Alexandria database"}, "values": {"filled_shells": {"Y 4d": {"electrons_per_atom": 2.3, "centre_eV": -2.59, "lower_mark_eV": -6.4, "upper_mark_eV": -0.4}, "Fe 3d": {"electrons_per_atom": 7.0, "centre_eV": -2.18, "lower_mark_eV": -4.0, "upper_mark_eV": -0.6}, "Al 3p": {"electrons_per_atom": 2.1, "centre_eV": -4.35, "lower_mark_eV": -8.7, "upper_mark_eV": -1.0}}, "states_at_the_fermi_level_per_eV_per_atom": 0.39, "mean_states_per_eV_per_atom_in_ranges_from_the_fermi_level": {"−1.5 to 0 eV": 0.43, "−0.3 to 0 eV": 0.39, "0 to 0.3 eV": 0.43, "0 to 1.5 eV": 0.48}, "shares_at_the_fermi_level_percent": {"Al 3p": 45, "Fe 3d": 18, "Y 4d": 11, "the rest": 26}, "states_at_the_fermi_level_per_eV_per_atom_of_its_element": {"Y 4d": 0.56, "Fe 3d": 0.92, "Al 3p": 0.21}}, "ground_state": {"method": "r²SCAN", "program": "our DFT code", "energy_above_hull_meV_per_atom": 59, "magnetic_order": "antiferromagnetic"}, "notes_on_the_results": {"notes": ["Within 1.5 eV of the Fermi level the density of states, per eV and atom and averaged over about 0.1 eV, is highest (0.53) at +1.05 eV. Within 1.5 eV of the Fermi level it is lowest (0.39) at −0.80 eV."]}, "run_times": {"this_property": ["Our DFT code, r²SCAN single point with density of states (26 atoms, 112 k-points, 832-point k-mesh for the density of states, spin-polarised): 1.9 min on 16 vCPUs (AMD EPYC)."]}}